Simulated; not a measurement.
{"formula": "Sc2RuGe", "space_group": "P4/mmm", "property": "electric field gradients and quadrupole couplings", "method": {"name": "r²SCAN", "program": "dft", "known_error": "In our tests on 74 crystals, 83 quadrupole couplings of various elements lay typically 10% from the measured ones, and within 25% four times in five, though small ones can be far off."}, "notes": ["The gradients are for atoms at rest. Vzz is the tensor's principal value of largest size. A coupling is the size of eQVzz/h, for the isotope's tabulated quadrupole moment Q (Stone, IAEA, INDC(NDS)-0833, 2021)."], "caution": "Some of these results are doubtful; see the notes after them.", "values": {"sites": {"Sc": {"Vzz_1e21_V_per_m2": -3.19, "asymmetry": 0.57, "Vzz_axis": "at right angles to c", "isotope": "45Sc", "quadrupole_coupling_size_MHz": 16.9, "highest_NQR_line_MHz": 3.51}, "Ru": {"Vzz_1e21_V_per_m2": -1.23, "asymmetry": 0.0, "isotope": "101Ru", "quadrupole_coupling_size_MHz": 13.7, "highest_NQR_line_MHz": 4.11}, "Ge": {"Vzz_1e21_V_per_m2": -3.45, "asymmetry": 0.0, "isotope": "73Ge", "quadrupole_coupling_size_MHz": 16.3, "highest_NQR_line_MHz": 2.72}}}, "structure": {"cell": {"a": 4.497, "c": 3.41}, "sites": [["Sc", "2e", 0, 0.5, 0.5], ["Ru", "1a", 0, 0, 0], ["Ge", "1c", 0.5, 0.5, 0]], "relaxed_in": "r²SCAN", "starting_structure": "a calculated one from the Alexandria database"}, "ground_state": {"method": "r²SCAN", "program": "dft", "energy_above_hull_meV_per_atom": 110, "magnetic_order": "none"}, "notes_on_the_results": {"notes": ["At Ru and Ge, a coarser mesh of k-points may change the gradient by up to a quarter, or by 0.04 × 10²¹ V/m² where it is small."]}, "run_times": {"this_property": ["r²SCAN single point with electric field gradients (4 atoms, 14,256 k-points): 10 s on 16 vCPUs (AMD EPYC).", "r²SCAN single point with electric field gradients (4 atoms, 5,508 k-points): 42 s on 4 vCPUs (Intel Xeon).", "Together these used 5.5 vCPU-minutes."]}}